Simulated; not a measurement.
{"formula": "Sc3Rh2PtGa3", "space_group": "P-62m", "property": "relaxed structure and formation energy", "method": {"name": "r²SCAN", "program": "dft", "known_error": "On alloys and other crystals with few anions or none in our tests, it missed measured formation enthalpies by 0.05 eV per atom and volumes by 1.5% on average. Its competing phases and elements may have used any of our builds. Put on one zero, their energies agreed within 0.13 meV per atom in nine of ten, but about one magnetic run in fifty ended in another state."}, "notes": ["A learned potential took the relaxation's first steps, and DFT finished it. No distortion of lower symmetry was looked for, except any that an order of spins or orbitals brings, so the crystal may be unstable against one.", "The values with spin–orbit coupling rest on a further run, with no atom moved. All the others leave it out.", "The hull is built from a list of measured and predicted phases of these elements, in the same method. Most of those were relaxed by a learned potential and then loosely by DFT, which in a few left the potential's cell as it was.", "In our tests the cohesive energies of 22 transition metals missed by 0.4 eV per atom on average, and a compound carries its elements' errors in proportion.", "The states at the Fermi level are averaged over about 0.1 eV.", "The formation energy is relative to hcp Sc (ferromagnetic in r²SCAN, unlike the real metal; the moments lower that metal by about 40 meV per Sc atom), fcc Rh, fcc Pt and α-Ga.", "Our list of phases has no other structure of this formula, so none was compared."], "caution": "Some of these results are doubtful; see the notes after them.", "values": {"formation_energy_eV_per_atom": -0.971, "energy_above_hull_meV_per_atom": 47, "cohesive_energy_eV_per_atom": 5.1, "band_gap_eV": 0.0, "states_at_fermi_level_per_eV_per_atom": 0.64, "unenhanced_sommerfeld_coefficient_mJ_per_K2_per_mol_of_atoms": 1.52, "density_g_per_cm3": 8.1, "volume_Å3_per_atom": 16.96, "magnetic_order": "none", "formation_energy_with_spin_orbit_eV_per_atom": -0.967, "band_gap_with_spin_orbit_eV": 0.0, "states_at_fermi_level_with_spin_orbit_per_eV_per_atom": 0.64, "dimensions_of_bonding": 3, "is_polar": false, "nearest_neighbours_Å": {"Pt–Ga": 2.59, "Rh–Ga": 2.62, "Sc–Rh": 2.78}, "neighbours": {"Sc": "4 Rh at 2.78 Å, 1 Pt at 2.84 Å, 6 Ga (2 at 2.92 and 4 at 3.06 Å) and 2 Sc at 3.52 Å", "Rh": "3 Ga at 2.62 Å and 6 Sc at 2.78 Å", "Pt": "6 Ga at 2.59 Å and 3 Sc at 2.84 Å", "Ga": "2 Pt at 2.59 Å, 2 Rh at 2.62 Å and 6 Sc (2 at 2.92 and 4 at 3.06 Å)"}, "shortest_distances_of_other_pairs_Å": {"Ga–Ga": 3.3, "Rh–Rh": 3.52, "Pt–Pt": 3.52}, "lowest_mixture_of_other_formulas": [{"formula": "Sc3RhPt2Ga3", "space_group": "P-62m", "share_of_atoms": 0.5, "formation_energy_eV_per_atom": -1.086, "structure_is_from": "OQMD"}, {"formula": "Sc6Rh5Ga7", "space_group": "P6_3/mcm", "share_of_atoms": 0.375, "formation_energy_eV_per_atom": -0.919, "structure_is_by_analogy": true}, {"formula": "ScRh2Ga", "space_group": "Fm-3m", "share_of_atoms": 0.083, "formation_energy_eV_per_atom": -1.038, "structure_is_from": "the Materials Project"}, {"formula": "ScRh", "space_group": "Pm-3m", "share_of_atoms": 0.042, "formation_energy_eV_per_atom": -1.075, "structure_is_from": "the Materials Project"}], "energy_above_that_mixture_meV_per_atom": 47}, "structure": {"cell": {"a": 7.073, "c": 3.523}, "sites": [["Sc", "3f", 0.4016, 0, 0], ["Rh", "2d", "1/3", "2/3", 0.5], ["Pt", "1a", 0, 0, 0], ["Ga", "3g", 0.731, 0, 0.5]], "relaxed_in": "r²SCAN", "before_relaxation": {"source": "a calculated one from the Open Quantum Materials Database", "space_group": "P-62m", "cell": {"a": 7.138, "c": 3.528}, "sites": [["Sc", "3f", 0.4013, 0, 0], ["Rh", "2d", "1/3", "2/3", 0.5], ["Pt", "1a", 0, 0, 0], ["Ga", "3g", 0.7302, 0, 0.5]]}}, "notes_on_the_results": {"notes": ["In a separate calculation of its elastic constants at 0 K, a strain lowered the structure's energy, so it came out mechanically unstable. These values are for it undistorted.", "No lower state came from starting with parallel or opposed spins."]}, "run_times": {"relaxation_and_ground_state": ["The learned potential PET-MAD, first guess at the structure, which DFT may not use (9 atoms): 16 s on 4 vCPUs (AMD EPYC).", "r²SCAN single point, 9 runs: from 12 s (9 atoms, 360 k-points, light settings) to 34 s (9 atoms, 250 k-points, spin-polarised, light settings) on 4 vCPUs (AMD EPYC), summing to 3.0 min.", "r²SCAN single point, 3 runs (18 atoms, 180 k-points, spin-polarised, light settings): 21 to 22 s each on 16 vCPUs (AMD EPYC), summing to 64 s.", "r²SCAN relaxation (9 atoms, 275 k-points, 7 steps): 25 s on 4 vCPUs (AMD EPYC).", "r²SCAN relaxation (9 atoms, 686 k-points, 8 steps): 19 s on 16 vCPUs (AMD EPYC).", "r²SCAN single point with band energies (9 atoms, 396 k-points, bands at 158 k-points): 13 s on 16 vCPUs (AMD EPYC).", "r²SCAN single point with density of states (9 atoms, 128 k-points, 1,024-point k-mesh for the density of states): 19 s on 4 vCPUs (AMD EPYC).", "r²SCAN+SOC single point with density of states (9 atoms, 128 k-points, 1,024-point k-mesh for the density of states): 18 s on 16 vCPUs (AMD EPYC).", "Together these used 46 vCPU-minutes."]}}